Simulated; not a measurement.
{"formula": "Ba4AgAuO", "space_group": "Cmcm", "property": "Bader charges", "method": {"name": "r²SCAN, with Bader's analysis of the density", "program": "our DFT code", "known_error": "In our tests on over 100 crystals, our DFT code's and VASP's mean charges of an element differed by 0.01 e in the median, and by about 0.3 e at most, in perchlorates, where our DFT code's match a calculation with all the electrons."}, "notes": ["Sites are numbered by element in the order of the structure's list, and are given only where an element's atoms differ by 0.05 e or more.", "A Bader charge is not an oxidation state: in a salt it's usually smaller, and in an alloy it also counts how the atoms share the space.", "Our own script averages the atoms' charges, and gives any maximum of the density on a bond between two like atoms of a non-metal or metalloid to those atoms.", "Electrons between the atoms, as in an electride, count as an atom's unless the density has a maximum there.", "The values leave out spin–orbit coupling."], "structure": {"cell": {"a": 7.424, "b": 17.789, "c": 7.411}, "sites": [["Ba", "4c", 0, 0.061, 0.25], ["Ba", "4c", 0, 0.42, 0.25], ["Ba", "8d", 0.25, 0.25, 0], ["Ag", "4c", 0, 0.616, 0.25], ["Au", "4c", 0, 0.8783, 0.25], ["O", "4c", 0, 0.2748, 0.25]], "relaxed_in": "r²SCAN", "starting_structure": "a calculated one from the Alexandria database"}, "values": {"mean_charges_e": {"Ba": 1.18, "Ag": -1.5, "Au": -1.73, "O": -1.48}, "charges_of_unlike_sites_e": {"Ba1": 1.1, "Ba2": 1.19, "Ba3": 1.21}, "mean_basin_volumes_Å3": {"Ba": 31.9, "Ag": 49.9, "Au": 49.8, "O": 17.2}}, "ground_state": {"method": "r²SCAN", "program": "our DFT code", "energy_above_hull_meV_per_atom": 51, "magnetic_order": "none"}, "run_times": {"this_property": ["Our DFT code, r²SCAN single point with Bader charges (14 atoms, 200 k-points): 21 s on 16 vCPUs (AMD EPYC)."]}}